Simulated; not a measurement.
{"formula": "YPtBi", "space_group": "F-43m", "property": "plasma frequency and Fermi velocity", "method": {"name": "r²SCAN+rVV10", "program": "The DFT code and BoltzTraP2 26.3.1", "known_error": "In our tests on 28 metals, its plasma frequencies missed the measured ones by 13% in the median and were mostly too high, most of all in the magnets Fe and FeSn, at 1.7 and 2.6 times the measured."}, "caution": "Some of these results are doubtful; see the notes after them.", "values": {"plasma_frequency_eV": null, "rms_fermi_velocity_1e5_m_per_s": null, "resistivity_times_mean_free_path_1e-16_ohm_m2": null}, "structure": {"cell": {"a": 6.675}, "sites": [["Y", "4a", 0, 0, 0], ["Pt", "4c", 0.25, 0.25, 0.25], ["Bi", "4b", 0.5, 0.5, 0.5]], "relaxed_in": "r²SCAN+rVV10", "starting_structure": "a calculated one from the Materials Project"}, "ground_state": {"method": "r²SCAN+rVV10", "program": "dft", "energy_above_hull_meV_per_atom": 0, "magnetic_order": "none"}, "notes_on_the_results": {"notes": ["BoltzTraP2 interpolated the bands from 1540 irreducible k-points. The sums over the Fermi surface are at 300 K, without spin–orbit coupling. The plasma frequency is Drude's, unscreened. All electrons are taken to have one mean free path λ, which isn't calculated. Correlations that make electrons heavier are left out. The figures below failed a check, so they are only a guide, and aren't given as values.", "The plasma frequency is 0.25 eV in all directions. The root-mean-square velocity is 2.94 × 10⁵ m/s. On their own k-mesh, these sums have 0.007 states per eV and atom at the Fermi level.", "The resistivity times λ is 2500 × 10⁻¹⁶ Ω m² in all directions. A product of over 999 isn't given as a value, since it is only rough, and the k-mesh's noise can make it far too low.", "With under 0.02 states per eV and atom at the Fermi level the sums are unsure, since the k-meshes may miss or misjudge such small pockets of carriers. The valence and conduction bands overlap by next to nothing, if at all, so the number of carriers depends strongly on the temperature.", "The remaining notes are on the crystal's structure and ground state.", "The ground state's bands, in r²SCAN+rVV10, touch or overlap only slightly, and that functional can close a real gap."]}, "run_times": {"this_property": ["r²SCAN+rVV10 single point with band energies, 8 runs (3 atoms, 9×9×9 k-mesh): from 9 s (bands at 45 k-points) to 14 s (bands at 624 k-points) on 4 vCPUs (AMD EPYC), summing to 90 s.", "r²SCAN+rVV10 single point with band energies (3 atoms, 9×9×9 k-mesh, bands at 1,540 k-points): 13 s on 16 vCPUs (AMD EPYC).", "BoltzTraP2, band interpolation and Boltzmann transport, 5 runs (3 atoms, 3 bands): from 4 s (45 irreducible k-points) to 31 s (1,540 irreducible k-points) on 4 vCPUs (AMD EPYC), summing to 54 s.", "Together these used 13 vCPU-minutes."]}}